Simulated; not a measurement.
{"formula": "Ca2Ag4F9", "space_group": "C2/c", "property": "magnetic ground state among collinear orders", "method": {"name": "r²SCAN", "program": "dft", "known_error": "On oxides and halides that come out as metals without a U in our tests, it told rightly whether a magnet has a net moment or is an antiferromagnet in 25 of 44, and gave moments to 32 of 38 that have no magnetic order. Its competing phases and elements may have used any of our builds. Put on one zero, their energies agreed within 0.13 meV per atom in nine of ten, but about one magnetic run in fifty ended in another state."}, "notes": ["The moments are spins alone, and a site's is that within a sphere whose radius is about 0.4 of its atom's shortest bond.", "A label such as Ag1 counts that element's sites, in the structure's order.", "Without a U, r²SCAN can turn an insulating oxide or halide with moments into a metal.", "r²SCAN can give a metal moments that are too large, or that the real one lacks, and can choose the wrong order."], "caution": "Some of these results are doubtful; see the notes after them.", "structure": {"cell": {"a": 10.32, "b": 6.229, "c": 13.716, "beta": 92.12}, "sites": [["Ag", "8f", 0.1563, -0.0102, 0.2253], ["Ag", "8f", 0.1618, -0.0031, 0.4881], ["Ca", "8f", 0.0227, 0.5276, 0.8716], ["F", "4e", 0, 0.7284, 0.25], ["F", "8f", 0.0123, 0.1004, 0.3788], ["F", "8f", 0.1412, 0.3728, 0.241], ["F", "8f", 0.1072, 0.3545, 0.5266], ["F", "8f", 0.2024, 0.3225, 0.9078]], "relaxed_in": "r²SCAN", "starting_structure": "a calculated one from the Alexandria database"}, "values": {"magnetic_order": "ferromagnetic", "kind_of_order_is_decided_in_this_method": false, "net_moment_μB_per_formula_unit": 1.0, "magnetisation_T": 0.053, "site_moments_μB": {"Ag1": 0.11, "Ag2": 0.21, "F2": 0.06, "F5": 0.07}, "spin_polarisation_at_fermi_level_percent": -100, "whole_band_gap_of_the_insulating_spin_eV": 2.34, "list_of_orders": [{"order": "parallel spins", "energy_meV_per_magnetic_atom": 0}, {"order": "spins opposed in none of the Ag2–Ag2 pairs at 3.37 Å, none at 3.58 Å and all at 6.86 Å", "energy_meV_per_magnetic_atom": 1.0}, {"order": "spins opposed in all of the Ag2–Ag2 pairs at 3.37 Å, none at 3.58 Å and none at 6.86 Å", "energy_meV_per_magnetic_atom": 1.6}, {"order": "spins opposed in all of the Ag2–Ag2 pairs at 3.37 Å, half at 3.58 Å and half at 6.86 Å", "energy_meV_per_magnetic_atom": 4.8}]}, "ground_state": {"method": "r²SCAN", "program": "dft", "energy_above_hull_meV_per_atom": 66}, "notes_on_the_results": {"notes": ["By their coarse meshes of k-points, the list's energies can be several meV off.", "The polarisation is averaged over about 0.1 eV, and is negative since it favours the minority spin.", "The crystal's relaxation moved far from the starting structure.", "The magnetic order is undecided, since the lowest states are too close to rank with confidence. One of them has opposed spins and no net moment, and the values are for another. The pairs that F bridges at over 140° are Ag–F–Ag at 4.32 Å (145°).", "This is the lowest state found from 17 collinear starts. The list's distances and energies, per Ag, are from rougher runs with fewer k-points, on the structure relaxed from parallel spins. With the full k-points, and relaxed only where that promised a gain, the best other state lies 1.0 meV per Ag higher. The list leaves out further states, from +7.6 up.", "The ground state's Fermi level lies about 0.2 eV below a gap of about 1.9 eV, with 2 holes between them for every 30 atoms. It is a half-metal, with its gap in the majority spin."]}}